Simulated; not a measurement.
{"formula": "CaNiIn4", "space_group": "Pmma", "property": "optical response and colour of a metal", "method": {"name": "r²SCAN", "program": "dft", "known_error": "In our tests on 21 metals, its reflectance near 633 nm missed the measured one by 4 percentage points in the median, but by 19 to 28 in copper, TiN and AuAl₂, and in an earlier test by 38 in VN."}, "notes": ["The spectrum is that of independent particles, without local fields or spin–orbit coupling. The free electrons' damping isn't calculated, but taken as 0.1 eV. The transitions between bands are smeared by 0.1 eV, and their lifetimes, which would smooth peaks and dips, are left out.", "A reflectance is a flat surface's at normal incidence, and the colour is that of its mirror reflection in daylight. They and ε are means over polarisations. The film is free-standing and has that mean ε, and the sunlight is AM1.5G. The sphere is far smaller than the wavelength, and a value for a range is a mean over photon energy.", "The lowest plasmon is taken as the first energy at which ε₁ rises through zero with an ε₂ under 2, or under 5 if that zero is sharp. The strongest peak of energy loss can lie far higher. Over 8 eV ε₁ often grazes zero, so the plasmon can be many eV wide, and another zero could have counted. Its energy hasn't been tested against measurement."], "caution": "The crystal's structure or ground state is in some doubt; see the notes after the results.", "values": {"unscreened_plasma_energy_of_free_electrons_eV": 4.07, "least_unscreened_plasma_energy_over_polarisations_eV": 3.33, "polarisation_of_plasmon_and_onset": "along b", "lowest_plasmon_eV": 11.99, "interband_onset_eV": null, "reflectance_percent": {"450 nm": 65, "550 nm": 64, "633 nm": 69, "650 nm": 70}, "permittivity_at_633_nm": {"ε1": -14, "ε2": 28}, "interband_ε2": {"0.5 eV": 39, "0.75 eV": 35, "1 eV": 36, "1.25 eV": 52, "1.5 eV": 53, "2 eV": 27, "3 eV": 15, "5 eV": 4.4}, "plasmonic_quality_−ε1/ε2_at_633_nm": 0.51, "colour_CIELAB": {"L*": 85, "a*": 3, "b*": 1, "C*": 3}, "sunlight_absorbed_by_an_opaque_piece_percent": 34, "daylight_through_a_10_nm_film_percent": 17, "width_of_hyperbolic_range_eV": 0.0, "absorption_of_a_small_sphere_in_water_um2_per_um3": {"400 to 700 nm": 12, "700 to 1350 nm": 2.9}, "mean_interband_ε2_from_800_to_2500_nm": 42}, "structure": {"cell": {"a": 8.449, "b": 4.27, "c": 7.473}, "sites": [["Ca", "2e", 0.25, 0, 0.3984], ["Ni", "2e", 0.25, 0, 0.8104], ["In", "2a", 0, 0, 0], ["In", "2f", 0.25, 0.5, 0.0678], ["In", "4j", 0.0698, 0.5, 0.6889]], "relaxed_in": "r²SCAN", "starting_structure": "a calculated one from the Alexandria database"}, "ground_state": {"method": "r²SCAN", "program": "dft", "energy_above_hull_meV_per_atom": 59, "magnetic_order": "none"}, "notes_on_the_results": {"notes": ["The free electrons' plasma energy is 4.07 eV (4.3 along a, 4.4 along b and 3.3 along c). The plasmon is given for light polarised along b, where the crystal conducts best. That polarisation's ε₁ first rises through zero at 0.92 eV, but with an ε₂ of 28 that is too damped to count as a plasmon. The lowest zero that is sharp, or has little loss, is the plasmon at 11.99 eV.", "Up to 8 eV, the mean ε₂ of the transitions between bands has a local peak of 57 at 1.4 eV. For light polarised along b, the ε₂ of the transitions between bands is already over 1 at 0.3 eV, the lowest energy that is looked at, so no onset is given. A clear window, in which it stays under 1 just above the plasmon, is looked for only where the plasmon lies under 5 eV.", "At 633 nm, by axis, ε is −20 + 30i along a, −4.5 + 26i along b and −19 + 29i along c. Depending on the polarisation, it reflects 73% along a, 61% along b and 73% along c, a contrast of 13 points by the unrounded values.", "The absorption of a small sphere of it in water has no strong, clear peak between 0.5 and 5 eV, but rises to 100 μm² per μm³ by 5 eV. The sphere's plasmon needs ε₁ near −3.5 and a small ε₂.", "From 1.32 eV to 1.62 eV, ε₁ is negative for one polarisation and positive for another, and that is the widest of several such stretches. But to count as hyperbolic it has to be larger in size than ε₂ in both, and no such range is 0.05 eV wide. Within that stretch it comes nearest at 1.42 eV, where ε is −14 + 64i along a, 8.1 + 38i along b and 12 + 68i along c.", "The remaining notes are on the crystal's structure and ground state.", "Another structure of this formula, a measured one (COD 1528112) in space group Cmcm, lies 45 meV per atom below the crystal."]}, "run_times": {"this_property": ["r²SCAN single point with independent-particle optics (12 atoms, 224 k-points, 112-point k-mesh for the optics, 178 bands, k·p interpolation between the k-points): 3.0 min on 4 vCPUs (Intel Xeon)."]}}